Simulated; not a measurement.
{"formula": "DyRu2Ge2", "space_group": "I4/mmm", "property": "optical response and colour of a metal", "method": {"name": "r²SCAN", "program": "our DFT code", "known_error": "In our tests on 21 metals, its reflectance near 633 nm missed the measured one by 4 percentage points in the median, but by 19 to 28 in copper, TiN and AuAl₂, and in an earlier test by 38 in VN."}, "notes": ["The spectrum is that of independent particles, without local fields or spin–orbit coupling. The free electrons' damping isn't calculated, but taken as 0.1 eV. The transitions between bands are smeared by 0.1 eV, and their lifetimes, which would smooth peaks and dips, are left out.", "A reflectance is a flat surface's at normal incidence, and the colour is that of its mirror reflection in daylight. They and ε are means over polarisations. The film is free-standing and has that mean ε, and the sunlight is AM1.5G. The sphere is far smaller than the wavelength, and a value for a range is a mean over photon energy.", "The 4f electrons of Dy are held in the core, so every transition from or to them is missing.", "The lowest plasmon is taken as the first energy at which ε₁ rises through zero with an ε₂ under 2, or under 5 if that zero is sharp. The strongest peak of energy loss can lie far higher. Over 8 eV ε₁ often grazes zero, so the plasmon can be many eV wide, and another zero could have counted. Its energy hasn't been tested against measurement.", "The remaining notes are on the crystal's structure and ground state.", "Dy is calculated as trivalent, with its 4f electrons held in the core, so their moment and levels are left out. Its PAW file is pslibrary's, regenerated with an added f projector that was set by agreement with VASP."], "values": {"unscreened_plasma_energy_of_free_electrons_eV": 4.39, "least_unscreened_plasma_energy_over_polarisations_eV": 3.81, "polarisation_of_plasmon_and_onset": "along c", "lowest_plasmon_eV": 15.47, "interband_onset_eV": null, "reflectance_percent": {"450 nm": 41, "550 nm": 44, "633 nm": 47, "650 nm": 47}, "permittivity_at_633_nm": {"ε1": 5.2, "ε2": 16}, "interband_ε2": {"0.5 eV": 30, "0.75 eV": 35, "1 eV": 18, "1.25 eV": 13, "1.5 eV": 10, "2 eV": 16, "3 eV": 9.3, "5 eV": 8.4}, "colour_CIELAB": {"L*": 72, "a*": 1, "b*": 4, "C*": 4}, "sunlight_absorbed_by_an_opaque_piece_percent": 50, "daylight_through_a_10_nm_film_percent": 30, "width_of_hyperbolic_range_eV": 0.0, "absorption_of_a_small_sphere_in_water_um2_per_um3": {"400 to 700 nm": 17, "700 to 1350 nm": 8.2}, "mean_interband_ε2_from_800_to_2500_nm": 21}, "structure": {"cell": {"a": 4.236, "c": 9.78}, "sites": [["Dy", "2a", 0, 0, 0], ["Ru", "4d", 0, 0.5, 0.25], ["Ge", "4e", 0, 0, 0.3692]], "relaxed_in": "r²SCAN", "starting_structure": "a calculated one from the Materials Project"}, "ground_state": {"method": "r²SCAN", "program": "our DFT code", "energy_above_hull_meV_per_atom": 0, "magnetic_order_without_4f_moments": "none"}, "notes_on_the_results": {"notes": ["The free electrons' plasma energy is 4.39 eV (3.8 across c and 5.4 along c). The plasmon is given for light polarised along c, where the crystal conducts best. That polarisation's ε₁ first rises through zero at 2.19 eV, but with an ε₂ of 7.7 that is too damped to count as a plasmon. The lowest zero that is sharp, or has little loss, is the plasmon at 15.47 eV.", "Up to 8 eV, the mean ε₂ of the transitions between bands has local peaks of 39 at 0.6 eV, 16 at 2.0 eV, 11 at 4.4 eV and 10 at 7.3 eV. For light polarised along c, the ε₂ of the transitions between bands is already over 1 at 0.3 eV, the lowest energy that is looked at, so no onset is given. A clear window, in which it stays under 1 just above the plasmon, is looked for only where the plasmon lies under 5 eV.", "At 633 nm, by axis, ε is 8.5 + 20i across c and −1.2 + 9.7i along c. Depending on the polarisation, it reflects 49% across c and 44% along c, a contrast of 4 points by the unrounded values.", "The absorption of a small sphere of it in water has no strong, clear peak between 0.5 and 5 eV, but rises to 50 μm² per μm³ by 5 eV. The sphere's plasmon needs ε₁ near −3.5 and a small ε₂.", "From 1.27 eV to 2.19 eV, ε₁ is negative for one polarisation and positive for another, and that is the widest of several such stretches. But to count as hyperbolic it has to be larger in size than ε₂ in both, and no such range is 0.05 eV wide. Within that stretch it comes nearest at 1.47 eV, where ε is 6.5 + 11i across c and −6.1 + 10i along c."]}, "run_times": {"this_property": ["Our DFT code, r²SCAN single point with independent-particle optics (5 atoms, 800 k-points, 42 empty bands): 7.0 min on 4 vCPUs (AMD EPYC)."]}}